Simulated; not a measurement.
{"formula": "Ba12RhAu6", "space_group": "R-3", "property": "orbital make-up of the electronic states", "method": {"name": "r²SCAN, with Löwdin's projections of the states", "program": "our DFT code", "known_error": "In our tests on 61 crystals, our DFT code and VASP agreed within 0.05 eV on a centre and 1 point on a share nine times in ten, but another choice of orbitals often changes a share by 10 to 60% of itself, and typically moves a centre by 0.1 eV, or by 0.3 for an early metal's d and 0.7 for a metal's p."}, "notes": ["Our DFT code projects the states on free atoms' orbitals, made orthogonal by Löwdin's method, and our own script averages over energy, so counts and shares are approximate.", "A shell's centre is the mean energy of the middle 80% of its filled states, over all its element's atoms, and its marks are the means around their 10% and 90% points. Its count includes its share of the bonds, so a formally empty shell has one too.", "Energies are from the Fermi level, and states are counted down to −12 eV, or −17 for Ba 5p. A shell may have gaps between its marks, so its centre is a mean and needn't be a level. Weight in a distant band can pull a mark far out, and the centre too.", "Densities of states are of both spins, and are converged to about 5%, except beside narrow peaks and in dips. Those at the Fermi level are averaged over about 0.1 eV, so beside a steep edge they take in its tail.", "The rest of the states lies in shells that aren't named, such as most elements' outer s, or in no orbital, as between the atoms. Most metals' empty p shells aren't projected on, so their neighbours' counts and shares take in part of that weight.", "The empty d shell of Ba is projected on for the shares, and not for the counts.", "The d shell of Ba is wide enough to take in part of the neighbours' states, so its weight at the Fermi level can be too high.", "These states are calculated without spin–orbit coupling, which would split Au 5d and Ba 5p."], "values": {"filled_shells": {"Ba 5p": {"electrons_per_atom": 6.0, "centre_eV": -14.53, "lower_mark_eV": -14.8, "upper_mark_eV": -14.3}, "Rh 4d": {"electrons_per_atom": 9.1, "centre_eV": -2.15, "lower_mark_eV": -2.3, "upper_mark_eV": -2.0}, "Au 5d": {"electrons_per_atom": 9.8, "centre_eV": -4.82, "lower_mark_eV": -4.9, "upper_mark_eV": -4.7}}, "states_at_the_fermi_level_per_eV_per_atom": 0.61, "mean_states_per_eV_per_atom_in_ranges_from_the_fermi_level": {"−1.5 to 0 eV": 0.53, "−0.3 to 0 eV": 0.36, "0 to 0.3 eV": 1.08, "0 to 1.5 eV": 1.24}, "shares_at_the_fermi_level_percent": {"Ba 5d": 71, "Au 5d": 1, "Rh 4d": 1, "the rest": 27}, "states_at_the_fermi_level_per_eV_per_atom_of_its_element": {"Ba 5d": 0.69, "Rh 4d": 0.063, "Au 5d": 0.02}}, "structure": {"cell": {"a": 14.378, "c": 13.653}, "sites": [["Ba", "18f", 0.0264, 0.2171, 0.3955], ["Ba", "18f", 0.0412, 0.1957, 0.8832], ["Rh", "3a", 0, 0, 0], ["Au", "18f", 0.0454, 0.2663, 0.6454]], "relaxed_in": "r²SCAN", "starting_structure": "a calculated one from the Alexandria database"}, "ground_state": {"method": "r²SCAN", "program": "our DFT code", "energy_above_hull_meV_per_atom": 9, "magnetic_order": "none"}, "notes_on_the_results": {"notes": ["Within 1.5 eV of the Fermi level the density of states, per eV and atom and averaged over about 0.1 eV, is highest (1.49) at +1.00 eV. Unaveraged, it is under 0.002, as in a gap or a very light band, from about −1.74 to −1.29 eV."]}, "run_times": {"this_property": ["Our DFT code, r²SCAN single point with density of states, 2 runs (19 atoms, 4×4×4 k-mesh, 7×7×7 k-mesh for the density of states): 53 s to 3.8 min each on 16 vCPUs.", "Of these, the runs added for the analysis of the shells (methods run: r²SCAN) used 61 vCPU-minutes.", "Of these, the runs added for the analysis of the Fermi level (methods run: r²SCAN) used 14 vCPU-minutes.", "A calculation may also rest on runs that weren't added for it."]}}